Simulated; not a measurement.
{"formula": "Mn4(C2O4)(PO4)2·2H2O", "space_group": "P2_1/c", "property": "magnetic ground state among collinear orders", "method": {"name": "r²SCAN+U+rVV10 (U = 1.7 eV on Mn)", "program": "dft", "known_error": "On oxides and halides with a U in our tests, it told rightly whether a magnet has a net moment or is an antiferromagnet in 158 of 184, missed measured ordered moments by 0.3 μB on average, and gave an order to 10 of 11 that really have none. Its competing phases and elements may have used any of our builds. Put on one zero, their energies agreed within 0.13 meV per atom in nine of ten, but about one magnetic run in fifty ended in another state."}, "notes": ["The moments are spins alone, and a site's is that within a sphere whose radius is about 0.4 of its atom's shortest bond.", "A label such as Mn2 counts that element's sites, in the structure's order.", "In our tests on oxides of divalent Mn or Ni, the gap in r²SCAN with a U was mostly too narrow, by up to 1.8 eV."], "caution": "Some of these results are doubtful; see the notes after them.", "structure": {"cell": {"a": 10.167, "b": 6.496, "c": 10.046, "beta": 116.4}, "sites": [["Mn", "4e", 0.115, 0.1471, 0.4728], ["Mn", "4e", 0.2353, 0.5212, 0.7317], ["H", "4e", 0.2595, 0.0272, 0.7708], ["H", "4e", 0.3756, 0.1182, 0.7234], ["C", "4e", 0.4587, 0.046, 0.5418], ["P", "4e", 0.1042, 0.6513, 0.3947], ["O", "4e", 0.0434, 0.097, 0.2385], ["O", "4e", 0.0799, 0.6736, 0.9863], ["O", "4e", 0.1598, 0.0349, 0.0025], ["O", "4e", 0.2163, 0.7038, 0.3373], ["O", "4e", 0.2776, 0.1424, 0.7168], ["O", "4e", 0.3278, 0.0949, 0.4629], ["O", "4e", 0.4725, 0.5648, 0.8195]], "relaxed_in": "r²SCAN+U+rVV10 (U = 1.7 eV on Mn)", "starting_structure": "a measured one from the Crystallography Open Database"}, "values": {"magnetic_order": "antiferromagnetic", "kind_of_order_is_decided_in_this_method": true, "net_moment_μB_per_formula_unit": 0.0, "site_moments_μB": {"Mn2": [4.21, -4.21], "Mn1": [4.22, -4.22]}, "list_of_orders": [{"order": "spins opposed in none of the Mn1–Mn1 pairs at 3.26 Å, all of the Mn1–Mn2 pairs at 3.35 Å and all at 3.37 Å", "energy_meV_per_magnetic_atom": -5.7}, {"order": "the ground state's order (spins opposed in all of the Mn1–Mn1 pairs at 3.26 Å, all of the Mn1–Mn2 pairs at 3.35 Å and all at 3.37 Å)", "energy_meV_per_magnetic_atom": -5.6}, {"order": "spins opposed in all of the Mn1–Mn1 pairs at 3.26 Å, half of the Mn1–Mn2 pairs at 3.35 Å and all at 3.37 Å", "energy_meV_per_magnetic_atom": -5.6}, {"order": "parallel spins", "energy_meV_per_magnetic_atom": 0}]}, "ground_state": {"method": "r²SCAN+U+rVV10", "program": "dft", "energy_above_hull_meV_per_atom": 39}, "notes_on_the_results": {"notes": ["By their coarse meshes of k-points, the list's energies can be several meV off.", "The crystal's relaxation began in space group P-1 with 52 atoms in the primitive cell, and ended within 0.03 Å of the higher symmetry of space group P2_1/c.", "Spins are opposed in all of the Mn1–Mn1 pairs at 3.25 Å and in all of the Mn1–Mn2 pairs at 3.35 Å. The spins form alternating (1 0 −2) layers, 2.0 to 3.0 Å apart.", "No state is clearly lower than this one, of those found from 53 collinear starts. The list's distances and energies, per Mn, are from rougher runs with fewer k-points, on the structure relaxed from parallel spins. With the two compared states relaxed and with the full k-points, this state lies 5.8 meV per Mn below parallel spins. The list leaves out further states, from −5.5 up."]}}